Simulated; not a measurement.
{"formula": "Hf4RhIr2", "space_group": "R-3m", "property": "Mössbauer parameters", "of": {"nucleus": "193Ir"}, "method": {"name": "r²SCAN", "program": "dft", "known_error": "These runs use's own PAW data, which differ from the ground state's."}, "notes": ["Spin–orbit coupling is left out, which can move the gradients at and beside Hf and Ir. In our tests it moved some heavy elements' by next to nothing, and Bi's in Bi₂Se₃ by over half."], "values": {"sites": {"Ir": {"isomer_shift_mm_per_s": 2.29, "quadrupole_splitting_mm_per_s": 0.51, "Vzz_1e21_V_per_m2": 3.32, "asymmetry": 0, "Vzz_axis": "along c (towards a neighbouring Hf)"}}}, "structure": {"cell": {"a": 4.563, "c": 22.259}, "sites": [["Hf", "6c", 0, 0, 0.1276], ["Hf", "6c", 0, 0, 0.378], ["Rh", "3a", 0, 0, 0], ["Ir", "6c", 0, 0, 0.2507]], "relaxed_in": "r²SCAN", "starting_structure": "a calculated one from the Alexandria database"}, "ground_state": {"method": "r²SCAN", "program": "dft", "energy_above_hull_meV_per_atom": 52, "magnetic_order": "none"}, "notes_on_the_results": {"notes": ["The parameters are for atoms at rest. Velocities are for the γ ray of 73 keV. The splitting has the sign of eQVzz, for the ground level's tabulated quadrupole moment Q of +751 mb (Stone, IAEA, INDC(NDS)-0833, 2021).", "By Löwdin's projections in the DFT code, Ir's d orbitals hold 7.93 electrons, and dxy + dx²−y² − (dxz + dyz)/2 − dz² is +0.01, with z along the axis of Vzz. These counts move charge from anions to cations, so they compare only between sites with like neighbours, and to about 0.03 electron. A positive imbalance makes Vzz more positive, but uneven p orbitals, which aren't counted, often outweigh it.", "The isomer shift is against Ir metal, from the density at the nucleus by a straight line that is fitted to the measured shifts of 7 sites. So few sites make the known error itself unsure, and five of them are complex ions, which we calculated in salts of our own choice."]}, "run_times": {"this_property": ["r²SCAN single point with electric field gradients (7 atoms, 2,916 k-points): 3.0 min on 4 vCPUs (Intel Xeon).", "r²SCAN single point with electric field gradients on a coarser k-mesh as a check (7 atoms, 1,372 k-points): 38 s on 4 vCPUs (Intel Xeon).", "r²SCAN single point (7 atoms, 864 k-points): 33 s on 4 vCPUs (AMD EPYC).", "Together these used 17 vCPU-minutes."]}}